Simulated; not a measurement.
{"formula": "CdGeN2", "space_group": "Pna2_1", "property": "relaxed structure and formation energy", "method": {"name": "r²SCAN", "program": "dft", "known_error": "On compounds other than oxides and halides in our tests, it missed measured formation enthalpies by 0.06 eV per atom and volumes by 1.6% on average. Its competing phases and elements may have used one too. Put on one zero, their energies agreed within 0.13 meV per atom in nine of ten, but about one magnetic run in fifty ended in another state."}, "notes": ["A learned potential took the relaxation's first steps, and DFT finished it. No distortion of lower symmetry was looked for, except any that an order of spins or orbitals brings, so the crystal may be unstable against one.", "The hull is built from a list of measured and predicted phases of these elements, in the same method. Most of those were relaxed by a learned potential and then loosely by DFT, which in a few left the potential's cell as it was.", "A label such as N1 counts that element's sites, in the structure's order.", "The formation energy is relative to hcp Cd, diamond Ge and N₂ molecules.", "The relaxed crystal is itself among the listed phases, one from the Materials Project.", "The gap in r²SCAN is typically 20 to 30% too narrow, by our tests."], "values": {"formation_energy_eV_per_atom": -0.106, "energy_above_hull_meV_per_atom": 0, "cohesive_energy_eV_per_atom": 3.74, "band_gap_eV": 1.45, "gap_is_direct": false, "least_direct_gap_eV": 1.46, "density_g_per_cm3": 6.74, "volume_Å3_per_atom": 13.12, "magnetic_order": "none", "dimensions_of_bonding": 3, "is_polar": true, "nearest_neighbours_Å": {"Ge–N": 1.85, "Cd–N": 2.25}, "neighbours": {"Cd": "4 N (1 at 2.25 and 3 at 2.27 Å) [CdN₄ tetrahedron, angles 103 to 121°]", "Ge": "4 N (1 at 1.85, 1 at 1.86 and 2 at 1.87 Å) [GeN₄ tetrahedron]", "N1": "2 Ge at 1.85 and 1.86 Å (126° apart) and 2 Cd at 2.25 and 2.27 Å", "N2": "2 Ge at 1.87 Å (123° apart) and 2 Cd at 2.27 Å"}, "shortest_distances_of_other_pairs_Å": {"Cd–Ge": 3.23, "Ge–Ge": 3.29, "Cd–Cd": 3.3}, "lowest_mixture_of_other_formulas": [{"formula": "Ge3N4", "space_group": "P6_3/m", "share_of_atoms": 0.583, "formation_energy_eV_per_atom": -0.164, "structure_is_from": "the Materials Project"}, {"formula": "Cd", "share_of_atoms": 0.25}, {"formula": "N2", "space_group": "Pa-3", "share_of_atoms": 0.167, "formation_energy_eV_per_atom": -0.016, "structure_is_from": "the Materials Project"}], "energy_above_that_mixture_meV_per_atom": -7}, "structure": {"cell": {"a": 5.613, "b": 6.891, "c": 5.425}, "sites": [["Cd", "4a", 0.0789, 0.1236, 0], ["Ge", "4a", 0.0662, 0.6254, 0.0033], ["N", "4a", 0.0475, 0.5928, 0.3435], ["N", "4a", 0.1143, 0.1576, 0.4151]], "relaxed_in": "r²SCAN", "before_relaxation": {"source": "a calculated one from the Materials Project", "space_group": "Pna2_1", "cell": {"a": 5.625, "b": 6.91, "c": 5.439}, "sites": [["Cd", "4a", 0.0792, 0.1238, 0], ["Ge", "4a", 0.0658, 0.6254, 0.003], ["N", "4a", 0.047, 0.5924, 0.3428], ["N", "4a", 0.1146, 0.1578, 0.4157]]}}, "notes_on_the_results": {"notes": ["Through its 4 N, Cd shares corners with 4 Cd (Cd–N–Cd 94°) and 8 Ge. Through its 4 N, Ge shares corners with 8 Cd and 4 Ge (Ge–N–Ge 123 to 126°).", "Another structure of this formula, one from the Materials Project in space group I-42d, lies 10 meV per atom above the crystal.", "No moments survive from a start with parallel spins.", "The band gap is indirect, from the zone-boundary point k = (0, 0.5, 0.5) to Γ. The least direct gap lies at Γ. Here k is in the reciprocal axes of the conventional cell."]}, "run_times": {"relaxation_and_ground_state": ["The learned potential PET-MAD, first guess at the structure, which DFT may not use (16 atoms): 13 s on 4 vCPUs (Intel Xeon).", "r²SCAN single point (16 atoms, 48 k-points, spin-polarised): 9 s on 16 vCPUs (AMD EPYC).", "r²SCAN single point (16 atoms, 200 k-points): 29 s on 4 vCPUs (Intel Xeon 6975P-C).", "r²SCAN relaxation (16 atoms, 48 k-points, 4 steps): 23 s on 4 vCPUs (AMD EPYC 7R43).", "r²SCAN single point with band energies, 2 runs (16 atoms, 48 k-points): 5 s (bands at 29 k-points) and 7 s (bands at 74 k-points) on 16 vCPUs (AMD EPYC).", "r²SCAN single point with band energies (16 atoms, 48 k-points, bands at 8 k-points): 9 s on 4 vCPUs (AMD EPYC 9R45).", "Together these used 11 vCPU-minutes."]}}